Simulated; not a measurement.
{"formula": "Mg6AuZn", "space_group": "I4/mmm", "property": "plasma frequency and Fermi velocity", "method": {"name": "r²SCAN", "program": "The DFT code and BoltzTraP2 26.3.1", "known_error": "In our tests on 28 metals, its plasma frequencies missed the measured ones by 13% in the median and were mostly too high, most of all in the magnets Fe and FeSn, at 1.7 and 2.6 times the measured."}, "notes": ["BoltzTraP2 interpolated the bands from 840 irreducible k-points. The sums over the Fermi surface are at 300 K, without spin–orbit coupling. The plasma frequency is Drude's, unscreened. All electrons are taken to have one mean free path λ, which isn't calculated. Correlations that make electrons heavier are left out."], "values": {"plasma_frequency_eV": 7.29, "rms_fermi_velocity_1e5_m_per_s": 11.1, "resistivity_times_mean_free_path_1e-16_ohm_m2": 10.8, "lowest_plasma_frequency_eV": 7.07, "highest_plasma_frequency_eV": 7.4, "resistivity_times_mean_free_path_along_best_axis_1e-16_ohm_m2": 10.6, "resistivity_times_mean_free_path_along_worst_axis_1e-16_ohm_m2": 11.3}, "structure": {"cell": {"a": 4.676, "c": 14.548}, "sites": [["Mg", "4e", 0, 0, 0.2501], ["Mg", "8g", 0, 0.5, 0.1074], ["Au", "2a", 0, 0, 0], ["Zn", "2b", 0, 0, 0.5]], "relaxed_in": "r²SCAN", "starting_structure": "a calculated one from the Alexandria database"}, "ground_state": {"method": "r²SCAN", "program": "dft", "energy_above_hull_meV_per_atom": 72, "magnetic_order": "none"}, "notes_on_the_results": {"notes": ["The plasma frequency is 7.40 eV in the ab plane and 7.07 along c, with a root mean square of 7.29. On their own k-mesh, these sums have 0.33 states per eV and atom at the Fermi level.", "The resistivity times λ is 10.6 × 10⁻¹⁶ Ω m² in the ab plane and 11.3 along c, with a harmonic mean of 10.8."]}, "run_times": {"this_property": ["r²SCAN single point with band energies, 2 runs (8 atoms, 288 k-points): 7 s (bands at 60 k-points) and 8 s (bands at 153 k-points) on 4 vCPUs (AMD EPYC).", "r²SCAN single point with band energies, 5 runs (8 atoms, 288 k-points): from 7 s (bands at 338 k-points) to 15 s (bands at 840 k-points) on 16 vCPUs (AMD EPYC), summing to 44 s.", "BoltzTraP2, band interpolation and Boltzmann transport, 4 runs (8 atoms, 5 bands): from 10 s (60 irreducible k-points) to 14 s (840 irreducible k-points) on 4 vCPUs (Intel Xeon), summing to 49 s.", "Together these used 16 vCPU-minutes."]}}